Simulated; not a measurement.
{"material": "amorphous Sn₀.₇Nb₀.₃O₂.₁₅ on InP", "family": "amorphous insulators on silicon, germanium and other cubic channels", "design": {"channel": "InP", "host": "Sn", "guest": "Nb", "share": 0.3, "nitrogen": 0}, "what": "one periodic stack of amorphous Sn₀.₇Nb₀.₃O₂.₁₅ and InP(001), with two interfaces", "formula": "In48Nb14Sn33O113P40", "method": "A stack is periodic, with two abrupt interfaces on InP(001), and has no native oxide, interlayer, hydrogen or fixed charge. Both of the channel's faces end in In. The insulator has just enough extra anions to take the electrons of the faces' cut bonds. The insulator was melted and quenched between the faces by the learned potential PET-MAD, with every mass set to 25 u, under restraints that keep the channel whole, its back bonds free of anions, the anions apart and the film unpolarised. Then r²SCAN relaxed it for up to about eight steps at one k-point, with the channel's inner planes held, and lined up the two sides by the potentials at their atoms. The insulator's edges are medians over 6 cells of the glass alone, which PET-MAD quenched and r²SCAN relaxed. They are from PBE0 with 1/ε∞ of exact exchange, in one snapshot of PET-MAD's zero-point and 300 K vibrations. The channel's edges are HSE06's at r²SCAN's lattice, with the valence edge raised as spin–orbit coupling raises r²SCAN's. The code is our DFT code, but for the channel's lattice and spin–orbit shift and the glass's ε∞, which are VASP's.", "check_against_measurements": {"summary": "This method failed its check, against internal photoemission from one group on 12 channels and photoemission from seven groups on silicon. Between channels, a change in the insulator's conduction edge over the channel's valence edge was 0.68 eV off (root mean square), where 0.5 was allowed and predicting no change gives 0.70. A change of insulator was 0.69 eV off for electrons, against 0.64, and 0.87 for holes, against 0.92. Without silica, both were about twice as far off as predicting no change. Against internal photoemission, the conduction edges of insulators other than silica lay 0.5 eV too low on silicon, on average, and 0.5 eV too high on germanium. Barriers for holes were 0.7 eV too high on average, and Al₂O₃'s and HfO₂'s on silicon 0.9 to 2.3 eV too high. Nine of the alloy channels weren't compared, SiGe among them. The channel's gap, which the barrier for electrons subtracts, is unchecked, as are the density, the permittivity and the bonds.", "properties": {}}, "caveats": ["The potential feels no long-range field, and it sets where the ions near the interface end up, and so the interface's dipole. Melting eight pairs again in r²SCAN moved their mean barriers by up to 0.7 eV, and the standard errors leave that out.", "A stack has a gap if r²SCAN gives it over 0.3 eV at its one k-point. The others are averaged in, and the mean is unsound if they are the majority.", "By our own rule, a cell is partly crystallised if its cations' strongest Bragg peak is over half a perfect crystal's. Glassy ones have 0.15 to 0.4 of it, and some lie between.", "The hybrid's gaps of these glasses can miss those of real films by about 2 eV either way. Silica's is 9.9 eV against a measured 8.9 (Afanas'ev and Stesmans, 2000)."], "this_stack": {"electron_barrier_ev": 0.742, "hole_barrier_ev": 2.208, "r2scan_gap_at_one_k_point_ev": 1.376}, "mean_of_all_stacks": {"electron_barrier_ev": 0.341, "hole_barrier_ev": 2.61, "percent_with_a_gap": 80.0}, "partly_crystallised": false, "strongest_bragg_peak_of_the_cations": 0.261, "mean_atom_of_the_channel_faces": {"bonds_to_insulator_anions": 2.625, "bonds_to_insulator_cations": 0.188, "bonds_along_the_face": 0.0, "share_with_under_four_bonds": 0.0}, "largest_force_left_ev_angstrom": 0.051, "quench_ps": 14.7, "structure_from_learned_potential": {"lattice_angstrom": [[11.81, 0.0, 0.0], [0.0, 11.81, 0.0], [0.0, 0.0, 34.191]], "sites_fractional": [["In", 0.0373, 0.0211, 0.4218], ["In", 0.2587, 0.25, 0.4213], ["In", 0.9968, 0.4907, 0.4353], ["In", 0.2692, 0.724, 0.4385], ["In", 0.5072, 0.9805, 0.4434], ["In", 0.7272, 0.2248, 0.4316], ["In", 0.4915, 0.4712, 0.4279], ["In", 0.8063, 0.8036, 0.4379], ["P", 0.1213, 0.38, 0.3866], ["P", 0.3886, 0.1118, 0.3888], ["P", 0.1448, 0.865, 0.3879], ["P", 0.387, 0.6215, 0.3881], ["P", 0.6318, 0.368, 0.3863], ["P", 0.8755, 0.1277, 0.3891], ["P", 0.6408, 0.8813, 0.3933], ["P", 0.8787, 0.6324, 0.3941], ["In", 0.9995, 0.2538, 0.3448], ["In", 0.255, 0.0005, 0.3453], ["In", 0.0043, 0.7524, 0.3472], ["In", 0.2514, 0.5031, 0.3454], ["In", 0.4975, 0.2458, 0.3449], ["In", 0.7516, 0.0019, 0.3452], ["In", 0.5101, 0.7569, 0.3475], ["In", 0.7552, 0.5088, 0.3472], ["P", 0.125, 0.125, 0.3022], ["P", 0.375, 0.375, 0.3022], ["P", 0.125, 0.625, 0.3022], ["P", 0.375, 0.875, 0.3022], ["P", 0.625, 0.125, 0.3022], ["P", 0.875, 0.375, 0.3022], ["P", 0.625, 0.625, 0.3022], ["P", 0.875, 0.875, 0.3022], ["In", 0.0, 0.0, 0.2591], ["In", 0.25, 0.25, 0.2591], ["In", 0.0, 0.5, 0.2591], ["In", 0.25, 0.75, 0.2591], ["In", 0.5, 0.0, 0.2591], ["In", 0.75, 0.25, 0.2591], ["In", 0.5, 0.5, 0.2591], ["In", 0.75, 0.75, 0.2591], ["P", 0.125, 0.375, 0.2159], ["P", 0.375, 0.125, 0.2159], ["P", 0.125, 0.875, 0.2159], ["P", 0.375, 0.625, 0.2159], ["P", 0.625, 0.375, 0.2159], ["P", 0.875, 0.125, 0.2159], ["P", 0.625, 0.875, 0.2159], ["P", 0.875, 0.625, 0.2159], ["In", 0.0, 0.25, 0.1727], ["In", 0.25, 0.0, 0.1727], ["In", 0.0, 0.75, 0.1727], ["In", 0.25, 0.5, 0.1727], ["In", 0.5, 0.25, 0.1727], ["In", 0.75, 0.0, 0.1727], ["In", 0.5, 0.75, 0.1727], ["In", 0.75, 0.5, 0.1727], ["P", 0.125, 0.125, 0.1295], ["P", 0.375, 0.375, 0.1295], ["P", 0.125, 0.625, 0.1295], ["P", 0.375, 0.875, 0.1295], ["P", 0.625, 0.125, 0.1295], ["P", 0.875, 0.375, 0.1295], ["P", 0.625, 0.625, 0.1295], ["P", 0.875, 0.875, 0.1295], ["In", 0.0009, 0.9973, 0.086], ["In", 0.2536, 0.2457, 0.0852], ["In", 0.0025, 0.4971, 0.0852], ["In", 0.2471, 0.7533, 0.0847], ["In", 0.4969, 0.004, 0.0871], ["In", 0.7442, 0.2616, 0.0869], ["In", 0.5069, 0.4963, 0.085], ["In", 0.7533, 0.7481, 0.085], ["P", 0.1318, 0.371, 0.041], ["P", 0.3807, 0.1265, 0.0382], ["P", 0.1172, 0.8737, 0.0379], ["P", 0.3864, 0.6349, 0.0455], ["P", 0.6381, 0.3875, 0.0398], ["P", 0.884, 0.141, 0.0502], ["P", 0.6304, 0.8874, 0.0469], ["P", 0.8733, 0.6141, 0.0415], ["In", 0.9887, 0.2603, 0.9991], ["In", 0.2588, 0.9899, 0.9971], ["In", 0.0081, 0.7192, 0.9976], ["In", 0.2795, 0.4893, 0.006], ["In", 0.5219, 0.2493, 0.9959], ["In", 0.738, 0.0462, 0.0095], ["In", 0.5036, 0.7649, 0.9983], ["In", 0.7511, 0.5205, 0.9833], ["O", 0.5936, 0.0585, 0.6254], ["O", 0.3126, 0.0022, 0.9372], ["O", 0.0209, 0.5436, 0.541], ["O", 0.8608, 0.9893, 0.8741], ["O", 0.1236, 0.9679, 0.5244], ["O", 0.2781, 0.3788, 0.5988], ["O", 0.6044, 0.5049, 0.6014], ["O", 0.5938, 0.2003, 0.86], ["O", 0.6373, 0.9047, 0.5643], ["O", 0.7173, 0.8144, 0.6396], ["O", 0.4294, 0.5225, 0.555], ["Sn", 0.8899, 0.3733, 0.9184], ["Nb", 0.1411, 0.5216, 0.9258], ["Sn", 0.9345, 0.153, 0.5702], ["O", 0.98, 0.1433, 0.5145], ["Nb", 0.3292, 0.7958, 0.9231], ["Sn", 0.6549, 0.7001, 0.8018], ["Nb", 0.4665, 0.7499, 0.6661], ["Sn", 0.6719, 0.1974, 0.9142], ["Sn", 0.6877, 0.6535, 0.6172], ["O", 0.3921, 0.2878, 0.5234], ["O", 0.5786, 0.6241, 0.8462], ["Sn", 0.2855, 0.9096, 0.5061], ["O", 0.8058, 0.5878, 0.8607], ["O", 0.5748, 0.6883, 0.5679], ["O", 0.7154, 0.2898, 0.4863], ["O", 0.9455, 0.9149, 0.4584], ["Nb", 0.0582, 0.4363, 0.8271], ["O", 0.9771, 0.7719, 0.6155], ["Sn", 0.9391, 0.0578, 0.926], ["Nb", 0.963, 0.6315, 0.5899], ["O", 0.722, 0.3586, 0.9022], ["O", 0.1835, 0.0981, 0.7524], ["Sn", 0.7357, 0.8267, 0.9545], ["O", 0.0673, 0.0245, 0.8878], ["O", 0.237, 0.6798, 0.5573], ["O", 0.3499, 0.066, 0.591], ["Nb", 0.5263, 0.1075, 0.8233], ["O", 0.6823, 0.1794, 0.9755], ["O", 0.4229, 0.6667, 0.9485], ["O", 0.6914, 0.1309, 0.6939], ["O", 0.1953, 0.4575, 0.522], ["O", 0.366, 0.7069, 0.7034], ["O", 0.4573, 0.8478, 0.9009], ["O", 0.4427, 0.4127, 0.987], ["O", 0.5867, 0.6493, 0.6654], ["O", 0.304, 0.7188, 0.8178], ["O", 0.3988, 0.4397, 0.6755], ["O", 0.5339, 0.7635, 0.7706], ["O", 0.4704, 0.4222, 0.8889], ["O", 0.7483, 0.2735, 0.6351], ["Nb", 0.3198, 0.3454, 0.8795], ["O", 0.5984, 0.8801, 0.4861], ["O", 0.2458, 0.6669, 0.8971], ["O", 0.0177, 0.7388, 0.5381], ["O", 0.2598, 0.2182, 0.9023], ["Sn", 0.6357, 0.2218, 0.5963], ["O", 0.5714, 0.1455, 0.4587], ["O", 0.9549, 0.0113, 0.7911], ["O", 0.9033, 0.9721, 0.5622], ["O", 0.8176, 0.0059, 0.6422], ["O", 0.8601, 0.5436, 0.9322], ["O", 0.9202, 0.3767, 0.4703], ["Sn", 0.8432, 0.3509, 0.5207], ["O", 0.1769, 0.2308, 0.5567], ["O", 0.0424, 0.1209, 0.966], ["O", 0.5387, 0.3471, 0.7372], ["Nb", 0.4004, 0.418, 0.7289], ["O", 0.8512, 0.1962, 0.914], ["Sn", 0.9021, 0.9835, 0.7363], ["Sn", 0.1601, 0.9332, 0.7601], ["O", 0.0374, 0.8909, 0.7251], ["O", 0.0581, 0.3951, 0.9387], ["Sn", 0.6514, 0.4904, 0.8708], ["O", 0.3817, 0.5475, 0.7595], ["O", 0.9816, 0.1658, 0.6243], ["O", 0.7808, 0.212, 0.5566], ["O", 0.1153, 0.5959, 0.8225], ["O", 0.6299, 0.5346, 0.9316], ["O", 0.9905, 0.7798, 0.865], ["Sn", 0.4321, 0.4603, 0.6175], ["O", 0.3654, 0.8787, 0.4546], ["O", 0.1993, 0.1022, 0.8296], ["O", 0.1921, 0.4414, 0.8717], ["O", 0.8305, 0.9688, 0.9626], ["O", 0.4766, 0.2907, 0.6118], ["Nb", 0.1429, 0.6324, 0.5148], ["O", 0.9686, 0.3299, 0.562], ["O", 0.0365, 0.5962, 0.8933], ["Nb", 0.6634, 0.7941, 0.5245], ["O", 0.9236, 0.1342, 0.712], ["O", 0.3079, 0.8701, 0.7543], ["Sn", 0.851, 0.1662, 0.6619], ["Sn", 0.4662, 0.5083, 0.9395], ["O", 0.9614, 0.3763, 0.8648], ["O", 0.4382, 0.8329, 0.6157], ["O", 0.4121, 0.0588, 0.8696], ["Sn", 0.3439, 0.2266, 0.5773], ["O", 0.6308, 0.1404, 0.7823], ["Nb", 0.2492, 0.1974, 0.7881], ["Sn", 0.3779, 0.7201, 0.7629], ["O", 0.6551, 0.0222, 0.9039], ["O", 0.5028, 0.1806, 0.9361], ["O", 0.406, 0.8592, 0.5431], ["O", 0.2978, 0.3115, 0.7459], ["O", 0.1339, 0.609, 0.9731], ["Nb", 0.6093, 0.5205, 0.5401], ["O", 0.7383, 0.6048, 0.7651], ["O", 0.18, 0.7872, 0.4875], ["O", 0.6249, 0.6439, 0.5023], ["Sn", 0.4936, 0.9781, 0.5846], ["O", 0.9023, 0.755, 0.949], ["Nb", 0.1768, 0.7233, 0.8467], ["Sn", 0.8414, 0.8725, 0.6052], ["Sn", 0.9926, 0.9375, 0.841], ["Sn", 0.3564, 0.4524, 0.5046], ["O", 0.6747, 0.6988, 0.9856], ["Sn", 0.6705, 0.9638, 0.673], ["O", 0.3093, 0.0765, 0.5027], ["O", 0.7446, 0.7853, 0.8984], ["O", 0.6846, 0.4031, 0.8222], ["O", 0.8124, 0.8054, 0.4996], ["O", 0.0694, 0.5293, 0.6111], ["O", 0.5775, 0.9091, 0.9637], ["O", 0.3976, 0.1307, 0.7901], ["Sn", 0.7122, 0.9155, 0.8607], ["O", 0.7604, 0.9153, 0.7205], ["O", 0.8392, 0.5751, 0.618], ["O", 0.5298, 0.4457, 0.489], ["O", 0.3443, 0.3032, 0.8307], ["Sn", 0.5573, 0.2436, 0.5075], ["O", 0.7659, 0.4945, 0.5371], ["O", 0.5273, 0.8847, 0.6859], ["O", 0.2916, 0.4645, 0.9386], ["O", 0.8589, 0.3611, 0.9763], ["O", 0.1254, 0.8621, 0.8134], ["Sn", 0.661, 0.2337, 0.7374], ["Sn", 0.3965, 0.7057, 0.5732], ["O", 0.5489, 0.131, 0.553], ["Sn", 0.4886, 0.0115, 0.9217], ["O", 0.3907, 0.6249, 0.625], ["O", 0.7893, 0.7372, 0.5709], ["O", 0.3314, 0.8315, 0.9788], ["O", 0.135, 0.148, 0.4504], ["O", 0.1021, 0.6076, 0.4605], ["Sn", 0.7849, 0.4549, 0.781], ["Nb", 0.8891, 0.6725, 0.8951], ["O", 0.5795, 0.9603, 0.8292], ["O", 0.7661, 0.8176, 0.8182], ["O", 0.3149, 0.6105, 0.4869], ["O", 0.2285, 0.8691, 0.8837], ["Sn", 0.1192, 0.4069, 0.5721], ["O", 0.3488, 0.3796, 0.4492], ["O", 0.7873, 0.338, 0.7404], ["Sn", 0.9726, 0.8848, 0.5155], ["Sn", 0.2431, 0.0519, 0.8831], ["Sn", 0.1487, 0.1334, 0.5091], ["O", 0.605, 0.3484, 0.5512], ["O", 0.9486, 0.4664, 0.79], ["O", 0.1345, 0.3203, 0.803]]}, "structure_after_r2scan": {"lattice_angstrom": [[11.81, 0.0, 0.0], [0.0, 11.81, 0.0], [0.0, 0.0, 34.191]], "sites_fractional": [["In", 0.0274, 0.0178, 0.4213], ["In", 0.2501, 0.2475, 0.4216], ["In", 0.9897, 0.4885, 0.4354], ["In", 0.26, 0.7234, 0.4398], ["In", 0.496, 0.9779, 0.4426], ["In", 0.718, 0.221, 0.432], ["In", 0.4851, 0.4695, 0.4285], ["In", 0.7981, 0.8003, 0.4361], ["P", 0.1169, 0.3803, 0.3869], ["P", 0.3819, 0.1108, 0.3894], ["P", 0.1397, 0.8632, 0.389], ["P", 0.3826, 0.6224, 0.3896], ["P", 0.6269, 0.367, 0.3873], ["P", 0.8689, 0.1277, 0.3892], ["P", 0.6344, 0.8806, 0.3935], ["P", 0.8734, 0.6308, 0.3941], ["In", 0.9973, 0.2519, 0.3448], ["In", 0.2511, 0.9972, 0.3453], ["In", 0.0014, 0.7501, 0.3471], ["In", 0.2505, 0.5023, 0.3456], ["In", 0.4946, 0.2433, 0.3452], ["In", 0.7485, 0.9993, 0.345], ["In", 0.5069, 0.754, 0.3474], ["In", 0.7522, 0.5056, 0.347], ["P", 0.125, 0.125, 0.3022], ["P", 0.375, 0.375, 0.3022], ["P", 0.125, 0.625, 0.3022], ["P", 0.375, 0.875, 0.3022], ["P", 0.625, 0.125, 0.3022], ["P", 0.875, 0.375, 0.3022], ["P", 0.625, 0.625, 0.3022], ["P", 0.875, 0.875, 0.3022], ["In", 0.0, 0.0, 0.2591], ["In", 0.25, 0.25, 0.2591], ["In", 0.0, 0.5, 0.2591], ["In", 0.25, 0.75, 0.2591], ["In", 0.5, 0.0, 0.2591], ["In", 0.75, 0.25, 0.2591], ["In", 0.5, 0.5, 0.2591], ["In", 0.75, 0.75, 0.2591], ["P", 0.125, 0.375, 0.2159], ["P", 0.375, 0.125, 0.2159], ["P", 0.125, 0.875, 0.2159], ["P", 0.375, 0.625, 0.2159], ["P", 0.625, 0.375, 0.2159], ["P", 0.875, 0.125, 0.2159], ["P", 0.625, 0.875, 0.2159], ["P", 0.875, 0.625, 0.2159], ["In", 0.0, 0.25, 0.1727], ["In", 0.25, 0.0, 0.1727], ["In", 0.0, 0.75, 0.1727], ["In", 0.25, 0.5, 0.1727], ["In", 0.5, 0.25, 0.1727], ["In", 0.75, 0.0, 0.1727], ["In", 0.5, 0.75, 0.1727], ["In", 0.75, 0.5, 0.1727], ["P", 0.125, 0.125, 0.1295], ["P", 0.375, 0.375, 0.1295], ["P", 0.125, 0.625, 0.1295], ["P", 0.375, 0.875, 0.1295], ["P", 0.625, 0.125, 0.1295], ["P", 0.875, 0.375, 0.1295], ["P", 0.625, 0.625, 0.1295], ["P", 0.875, 0.875, 0.1295], ["In", 0.9992, 0.9975, 0.0862], ["In", 0.2533, 0.244, 0.0852], ["In", 0.0013, 0.4963, 0.0854], ["In", 0.2441, 0.7542, 0.085], ["In", 0.4983, 0.0016, 0.0863], ["In", 0.7446, 0.2613, 0.0864], ["In", 0.5054, 0.4962, 0.0853], ["In", 0.7529, 0.7481, 0.0852], ["P", 0.126, 0.3655, 0.0411], ["P", 0.372, 0.1164, 0.0376], ["P", 0.1073, 0.8669, 0.0378], ["P", 0.3779, 0.6289, 0.0457], ["P", 0.6273, 0.3794, 0.0392], ["P", 0.8847, 0.1412, 0.0492], ["P", 0.6287, 0.8814, 0.0446], ["P", 0.8639, 0.6057, 0.0421], ["In", 0.987, 0.2579, 0.9962], ["In", 0.2471, 0.9796, 0.9966], ["In", 0.9979, 0.7094, 0.9983], ["In", 0.2705, 0.4839, 0.006], ["In", 0.5091, 0.2383, 0.9959], ["In", 0.738, 0.0438, 0.0104], ["In", 0.4892, 0.7523, 0.9977], ["In", 0.7354, 0.5089, 0.9853], ["O", 0.5751, 0.0523, 0.6251], ["O", 0.2971, 0.9877, 0.9362], ["O", 0.0082, 0.5424, 0.5421], ["O", 0.8424, 0.9783, 0.8712], ["O", 0.1028, 0.9712, 0.5222], ["O", 0.2603, 0.3752, 0.5987], ["O", 0.5897, 0.4988, 0.6014], ["O", 0.5769, 0.1845, 0.8595], ["O", 0.6324, 0.8994, 0.565], ["O", 0.6948, 0.8085, 0.6386], ["O", 0.415, 0.5159, 0.5553], ["Sn", 0.8684, 0.3593, 0.9195], ["Nb", 0.1231, 0.5051, 0.9264], ["Sn", 0.9209, 0.1503, 0.5719], ["O", 0.9598, 0.1559, 0.5153], ["Nb", 0.3123, 0.7799, 0.9232], ["Sn", 0.6319, 0.6871, 0.8011], ["Nb", 0.4501, 0.7425, 0.666], ["Sn", 0.6537, 0.1822, 0.9139], ["Sn", 0.671, 0.6465, 0.6177], ["O", 0.378, 0.2843, 0.5233], ["O", 0.556, 0.6075, 0.8445], ["Sn", 0.2701, 0.9134, 0.5063], ["O", 0.7838, 0.5745, 0.8629], ["O", 0.5585, 0.6828, 0.5671], ["O", 0.7083, 0.2792, 0.4879], ["O", 0.9323, 0.9134, 0.4579], ["Nb", 0.0373, 0.4187, 0.8281], ["O", 0.9468, 0.7779, 0.6139], ["Sn", 0.9239, 0.0468, 0.925], ["Nb", 0.9458, 0.6349, 0.591], ["O", 0.7008, 0.3447, 0.9031], ["O", 0.1647, 0.0857, 0.7516], ["Sn", 0.7197, 0.817, 0.9565], ["O", 0.0501, 0.0072, 0.8871], ["O", 0.224, 0.6771, 0.5586], ["O", 0.3365, 0.0614, 0.5903], ["Nb", 0.5077, 0.0919, 0.8234], ["O", 0.6663, 0.1662, 0.9749], ["O", 0.4033, 0.6512, 0.9481], ["O", 0.6679, 0.1206, 0.6942], ["O", 0.1818, 0.4555, 0.5224], ["O", 0.347, 0.6997, 0.7024], ["O", 0.4395, 0.8322, 0.9003], ["O", 0.4307, 0.403, 0.9866], ["O", 0.5714, 0.6428, 0.6661], ["O", 0.2841, 0.6985, 0.8176], ["O", 0.3793, 0.4289, 0.6746], ["O", 0.511, 0.7486, 0.7695], ["O", 0.4514, 0.4058, 0.888], ["O", 0.7259, 0.2684, 0.6371], ["Nb", 0.2999, 0.3293, 0.88], ["O", 0.58, 0.8749, 0.4869], ["O", 0.2264, 0.6498, 0.8974], ["O", 0.0034, 0.737, 0.5383], ["O", 0.2397, 0.2, 0.9015], ["Sn", 0.6189, 0.2166, 0.5963], ["O", 0.5589, 0.1438, 0.4586], ["O", 0.9533, 0.9852, 0.7882], ["O", 0.8856, 0.9712, 0.5603], ["O", 0.795, 0.0006, 0.641], ["O", 0.8424, 0.5291, 0.9338], ["O", 0.9143, 0.3766, 0.4717], ["Sn", 0.8365, 0.3424, 0.521], ["O", 0.159, 0.2275, 0.5571], ["O", 0.0281, 0.1105, 0.9642], ["O", 0.5148, 0.3341, 0.7377], ["Nb", 0.3774, 0.4049, 0.7278], ["O", 0.8325, 0.1821, 0.9128], ["Sn", 0.8868, 0.9677, 0.7334], ["Sn", 0.1329, 0.9233, 0.762], ["O", 0.0234, 0.8797, 0.7215], ["O", 0.0391, 0.3779, 0.9407], ["Sn", 0.6313, 0.4771, 0.8709], ["O", 0.3578, 0.5352, 0.7574], ["O", 0.9629, 0.1587, 0.6264], ["O", 0.767, 0.2078, 0.5597], ["O", 0.0951, 0.5762, 0.823], ["O", 0.6104, 0.5254, 0.9297], ["O", 0.9709, 0.7627, 0.8661], ["Sn", 0.4141, 0.4538, 0.6167], ["O", 0.3509, 0.8821, 0.4554], ["O", 0.1821, 0.0807, 0.828], ["O", 0.1703, 0.4232, 0.8727], ["O", 0.8173, 0.9587, 0.9617], ["O", 0.4589, 0.2849, 0.611], ["Nb", 0.1304, 0.6311, 0.5154], ["O", 0.9534, 0.3298, 0.5657], ["O", 0.0174, 0.58, 0.8944], ["Nb", 0.6493, 0.7848, 0.5227], ["O", 0.9019, 0.1223, 0.7121], ["O", 0.2788, 0.8546, 0.755], ["Sn", 0.8286, 0.1588, 0.6624], ["Sn", 0.4486, 0.4942, 0.9382], ["O", 0.9409, 0.3624, 0.8663], ["O", 0.4252, 0.8268, 0.6152], ["O", 0.3957, 0.0427, 0.8686], ["Sn", 0.3261, 0.2211, 0.5761], ["O", 0.6134, 0.1246, 0.7821], ["Nb", 0.2314, 0.1838, 0.7875], ["Sn", 0.3539, 0.7078, 0.7621], ["O", 0.6384, 0.007, 0.904], ["O", 0.486, 0.165, 0.9355], ["O", 0.3907, 0.859, 0.5432], ["O", 0.2743, 0.2993, 0.7452], ["O", 0.1211, 0.5952, 0.973], ["Nb", 0.5977, 0.5123, 0.5404], ["O", 0.7185, 0.5924, 0.765], ["O", 0.1691, 0.7867, 0.4894], ["O", 0.6124, 0.6366, 0.5015], ["Sn", 0.4808, 0.9725, 0.5835], ["O", 0.8856, 0.7416, 0.9501], ["Nb", 0.158, 0.7038, 0.8472], ["Sn", 0.8051, 0.8735, 0.6002], ["Sn", 0.9751, 0.9182, 0.8414], ["Sn", 0.3433, 0.4493, 0.5046], ["O", 0.6591, 0.6845, 0.9854], ["Sn", 0.6501, 0.9556, 0.6727], ["O", 0.2905, 0.0799, 0.5041], ["O", 0.7277, 0.7741, 0.9], ["O", 0.6669, 0.3897, 0.8224], ["O", 0.7976, 0.7992, 0.4981], ["O", 0.0549, 0.5346, 0.6121], ["O", 0.5579, 0.8931, 0.9628], ["O", 0.3806, 0.12, 0.7893], ["Sn", 0.6944, 0.8995, 0.8612], ["O", 0.7423, 0.9035, 0.7194], ["O", 0.8237, 0.5723, 0.6186], ["O", 0.5199, 0.4382, 0.4902], ["O", 0.3218, 0.2878, 0.8309], ["Sn", 0.5447, 0.2406, 0.5071], ["O", 0.7523, 0.4848, 0.5366], ["O", 0.5085, 0.8774, 0.6867], ["O", 0.2744, 0.4466, 0.9377], ["O", 0.8411, 0.3455, 0.9773], ["O", 0.106, 0.8403, 0.8141], ["Sn", 0.6375, 0.2216, 0.7381], ["Sn", 0.3835, 0.7021, 0.5729], ["O", 0.5364, 0.1248, 0.5521], ["Sn", 0.4714, 0.9959, 0.9213], ["O", 0.3771, 0.6192, 0.6245], ["O", 0.7707, 0.7264, 0.5692], ["O", 0.3126, 0.8177, 0.9784], ["O", 0.1203, 0.1496, 0.4501], ["O", 0.0936, 0.6073, 0.4612], ["Sn", 0.7651, 0.4424, 0.7808], ["Nb", 0.8698, 0.6576, 0.8972], ["O", 0.5635, 0.9453, 0.8289], ["O", 0.7453, 0.8008, 0.8182], ["O", 0.3044, 0.6097, 0.4885], ["O", 0.2115, 0.8523, 0.8837], ["Sn", 0.1028, 0.4107, 0.5728], ["O", 0.3395, 0.3794, 0.4493], ["O", 0.763, 0.3268, 0.7398], ["Sn", 0.9567, 0.8807, 0.5148], ["Sn", 0.2263, 0.0345, 0.882], ["Sn", 0.1285, 0.1367, 0.5085], ["O", 0.5897, 0.3421, 0.552], ["O", 0.9281, 0.4477, 0.7904], ["O", 0.1135, 0.3014, 0.8045]]}, "definitions": "The barrier for holes is the channel's valence edge less the insulator's, and that for electrons is the insulator's conduction edge less the channel's. By our own rule, the glass's valence edge passes over one filled level for every 20 anions, which in oxides usually puts it 0.2 to 0.7 eV under the highest, and with nitrogen can put it further. Its conduction edge passes over up to as many empty levels that are spread over fewer than ten atoms.", "run_times": ["r²SCAN and HSE06 on the channel's crystal in our DFT code (8 atoms): 28 s on 16 vCPUs (AMD EPYC).", "melt, quench and vibrations of the glass with PET-MAD, 6 runs (104 atoms): 2,108 to 2,240 s each on 4 vCPUs (AMD EPYC).", "r²SCAN relaxation of the glass in our DFT code, 6 runs (104 atoms): 143 to 1,644 s each on 16 vCPUs (AMD EPYC, Intel Xeon).", "levels of the glass in our DFT code, once with HSE06 and twice with dielectric-dependent PBE0, 6 runs (104 atoms): 312 to 938 s each on 16 vCPUs (AMD EPYC, Intel Xeon).", "melt and quench of the insulator on the channel with PET-MAD, 10 runs (248 atoms): 744 to 1,378 s each on 16 vCPUs (AMD EPYC, Intel Xeon).", "r²SCAN relaxation of the stack in our DFT code, 10 runs (248 atoms): 224 to 443 s each on 16 vCPUs (AMD EPYC, Intel Xeon)."]}